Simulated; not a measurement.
{"formula": "Sr2Mn2O5", "space_group": "Pbam", "property": "surface energy and band edges", "of": {"face": "(0 1 0)", "termination": "O, with Sr at 0.99 Å beneath it as cut"}, "method": {"name": "r²SCAN+U (U = 1.7 eV on Mn) on a slab, with HSE06 for the band edges that are marked so", "program": "dft", "known_error": "Magnets with a gap are untested, and on ten faces of other crystals ionisation energies were on average 0.8 eV too low in r²SCAN and 0.4 eV off in HSE06, and up to 1.7 and 1.1 too low. No slab in those tests had a U."}, "notes": ["The slab was started in the crystal's magnetic order, and no other was tried at the face.", "The moments are sizes, for each element's outermost atoms, however deep those lie. Each is within a sphere whose radius is about 0.4 of its atom's shortest bond, so a change in that bond at the face changes the value by that alone.", "The cut breaks 28.5 Sr–O (2.76 to 2.80 Å) and 9.5 Mn–O (2.07 Å) bonds per nm², for the two new faces together.", "In the slab's middle, the orbitals that have a U started from the crystal's own filling. Near its faces they went on from a thinner slab's, which had started from that too. The free atoms were slightly shaken. The outer ions' other fillings weren't searched, and one may lie lower.", "The slab is bare and stoichiometric. A learned potential (PET-OMat) chose its cut and starting positions, from which r²SCAN+U relaxed it, with its middle held. A reconstruction may have been missed.", "The remaining notes are on the crystal's structure and ground state.", "In our tests on oxides, the gap in r²SCAN with a U missed measured ones by 0.5 eV on average, and was about as often too wide as too narrow.", "r²SCAN+U can choose the wrong magnetic order, or give one to a crystal that really has none."], "caution": "Some of these results are doubtful; see the notes after them.", "values": {"surface_energy_J_per_m2": 1.15, "ionisation_energy_eV": 5.32, "electron_affinity_eV": 3.35, "ionisation_energy_hse06_eV": 5.91, "electron_affinity_hse06_eV": 2.77, "gap_at_face_eV": 1.97, "tensile_surface_stress_averaged_over_directions_N_per_m": -0.6, "outer_atoms_move_out_from_slab_middle_A": {"O": -0.41}, "moment_within_spheres_of_topmost_atoms_μB": {"Mn": 3.01}, "their_moment_within_spheres_in_the_crystal_μB": {"Mn": 3.19}}, "structure": {"cell": {"a": 5.519, "b": 10.772, "c": 3.815}, "sites": [["Sr", "4g", 0.2106, 0.1358, 0], ["Mn", "4h", 0.237, 0.3792, 0.5], ["O", "2b", 0, 0, 0.5], ["O", "4g", 0.2112, 0.3961, 0], ["O", "4h", 0.0318, 0.7275, 0.5]], "relaxed_in": "r²SCAN+U (U = 1.7 eV on Mn)", "starting_structure": "a measured one from the Crystallography Open Database", "slab": {"atoms": 72, "thickness_A": 21.5, "surface_cell": {"a": 5.52, "b": 7.63, "gamma": 90.0}}}, "ground_state": {"method": "r²SCAN+U", "program": "dft", "energy_above_hull_meV_per_atom": 0, "magnetic_order": "antiferromagnetic"}, "notes_on_the_results": {"notes": ["In HSE06 the crystal and the slab may have their open shells in different states, so its band edges are less sure.", "Another cut of this face gives 1.19 J/m²."]}, "run_times": {"this_property": ["The learned potential PET-OMat, first guess at the structure, which DFT may not use (36 atoms): 11 s on 4 vCPUs (AMD EPYC).", "The learned potential PET-OMat, screening and relaxations of candidate slabs, 6 runs: from 9 s (at most 96 atoms) to 7.2 min (at most 200 atoms, 8 faces) on 16 vCPUs (AMD EPYC), summing to 14 min.", "r²SCAN+U relaxation in a fixed cell, 15 runs (spin-polarised): from 72 s (36 atoms, 30 k-points, 5 steps) to 20 min (180 atoms, 6 k-points, cell with vacuum, 6 steps) on 16 vCPUs, summing to 65 min.", "r²SCAN+U single point, 20 runs (spin-polarised): from 8 s (36 atoms, 30 k-points) to 8.7 min (180 atoms, 12 k-points, cell with vacuum) on 16 vCPUs, summing to 41 min.", "r²SCAN+U single point with band energies, 5 runs (spin-polarised, cell with vacuum): from 3.1 min (108 atoms, 6 k-points, bands at 17 k-points) to 27 min (180 atoms, 12 k-points, bands at 17 k-points) on 16 vCPUs, summing to 47 min.", "r²SCAN+U single point with band energies (36 atoms, 16 k-points, bands at 1 k-point, spin-polarised): 49 s on 4 vCPUs (Intel Xeon).", "HSE06 single point with band energies (36 atoms, 16 k-points, bands at 2 k-points, spin-polarised): 98 s on 16 vCPUs (Intel Xeon).", "HSE06 single point, 2 runs (36 atoms, 6 k-points, spin-polarised, cell with vacuum): 15 to 18 min each on 16 vCPUs (AMD EPYC).", "HSE06 single point, 3 runs (spin-polarised, cell with vacuum): from 91 min (72 atoms, 6 k-points) to 4.9 h (108 atoms, 6 k-points) on 32 vCPUs, summing to 8.0 h.", "Together these used 311 vCPU-hours.", "These runs were for 5 cuts of its faces together."]}}